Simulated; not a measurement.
{"formula": "C8H7CoNO5", "space_group": "P-1", "property": "electric field gradients and quadrupole couplings", "method": {"name": "r²SCAN+rVV10", "program": "dft", "known_error": "In our tests on 74 crystals, none a known magnet or with a U, 83 quadrupole couplings lay typically 10% from the measured ones, but small ones can be far off, and in four salts with nearly degenerate d orbitals Fe's Mössbauer splittings were mostly 1.6 to 3 times too large."}, "notes": ["The gradients are for atoms at rest. Vzz is the tensor's principal value of largest size. A coupling is the size of eQVzz/h, for the isotope's tabulated quadrupole moment Q (Stone, IAEA, INDC(NDS)-0833, 2021). A site's number counts its element's sites in the structure's order.", "The gradients are those of the magnetic state, whose order, uneven filling of the orbitals or slight distortion can give a site a gradient or an asymmetry that the structure's symmetry forbids. Where it makes a site's atoms differ, the largest is given. An NQR line leaves out the hyperfine field of that order, which would split it.", "Our tests had no ²H, and no ¹⁴N in a molecule. Where water or a CH₃, NH₃ or NH₄ group turns, a measured coupling is an average, and can be far smaller.", "The remaining notes are on the crystal's structure and ground state.", "Without a U, the gap in r²SCAN+rVV10 of a compound with moments on an open d shell can be several times too narrow.", "r²SCAN+rVV10 can choose the wrong magnetic order, or give one to a crystal that really has none."], "caution": "Some of these results are doubtful; see the notes after them.", "values": {"sites": {"N": {"Vzz_1e21_V_per_m2": -6.28, "asymmetry": 0.45, "isotope": "14N", "quadrupole_coupling_size_MHz": 3.1, "highest_NQR_line_MHz": 2.67}, "H1": {"Vzz_1e21_V_per_m2": 3.02, "asymmetry": 0.13, "isotope": "2H", "quadrupole_coupling_size_MHz": 0.209, "highest_NQR_line_MHz": 0.164}, "H2": {"Vzz_1e21_V_per_m2": 3.53, "asymmetry": 0.11, "isotope": "2H", "quadrupole_coupling_size_MHz": 0.244, "highest_NQR_line_MHz": 0.19}, "H3": {"Vzz_1e21_V_per_m2": 2.87, "asymmetry": 0.04, "isotope": "2H", "quadrupole_coupling_size_MHz": 0.198, "highest_NQR_line_MHz": 0.151}, "H4": {"Vzz_1e21_V_per_m2": 3.63, "asymmetry": 0.11, "isotope": "2H", "quadrupole_coupling_size_MHz": 0.251, "highest_NQR_line_MHz": 0.195}, "H5": {"Vzz_1e21_V_per_m2": 3.33, "asymmetry": 0.13, "isotope": "2H", "quadrupole_coupling_size_MHz": 0.23, "highest_NQR_line_MHz": 0.18}, "H6": {"Vzz_1e21_V_per_m2": 2.86, "asymmetry": 0.07, "isotope": "2H", "quadrupole_coupling_size_MHz": 0.198, "highest_NQR_line_MHz": 0.152}, "H7": {"Vzz_1e21_V_per_m2": 2.86, "asymmetry": 0.06, "isotope": "2H", "quadrupole_coupling_size_MHz": 0.197, "highest_NQR_line_MHz": 0.151}, "Co": {"Vzz_1e21_V_per_m2": -9.33, "asymmetry": 0.92, "Vzz_axis": "at 60° to its shortest bond (to O)", "isotope": "59Co", "quadrupole_coupling_size_MHz": 94.7, "highest_NQR_line_MHz": 18.4}, "C1": {"Vzz_1e21_V_per_m2": 3.74, "asymmetry": 0.48}, "C2": {"Vzz_1e21_V_per_m2": 3.17, "asymmetry": 0.12}, "C3": {"Vzz_1e21_V_per_m2": 3.6, "asymmetry": 0.45}, "C4": {"Vzz_1e21_V_per_m2": 2.32, "asymmetry": 0.55}, "C5": {"Vzz_1e21_V_per_m2": -2.75, "asymmetry": 0.5}, "C6": {"Vzz_1e21_V_per_m2": 2.18, "asymmetry": 0.57}, "C7": {"Vzz_1e21_V_per_m2": 2.62, "asymmetry": 0.11}, "C8": {"Vzz_1e21_V_per_m2": 2.86, "asymmetry": 0.09}, "O1": {"Vzz_1e21_V_per_m2": -13.9, "asymmetry": 0.59, "isotope": "17O", "quadrupole_coupling_size_MHz": 8.6, "highest_NQR_line_MHz": 2.43}, "O2": {"Vzz_1e21_V_per_m2": -9.54, "asymmetry": 0.93, "isotope": "17O", "quadrupole_coupling_size_MHz": 5.91, "highest_NQR_line_MHz": 1.58}, "O3": {"Vzz_1e21_V_per_m2": -13.4, "asymmetry": 0.74, "isotope": "17O", "quadrupole_coupling_size_MHz": 8.31, "highest_NQR_line_MHz": 2.29}, "O4": {"Vzz_1e21_V_per_m2": -12.1, "asymmetry": 0.66, "isotope": "17O", "quadrupole_coupling_size_MHz": 7.52, "highest_NQR_line_MHz": 2.1}, "O5": {"Vzz_1e21_V_per_m2": -9.97, "asymmetry": 0.87, "isotope": "17O", "quadrupole_coupling_size_MHz": 6.17, "highest_NQR_line_MHz": 1.67}}}, "structure": {"cell": {"a": 6.412, "b": 6.974, "c": 9.641, "alpha": 107.5, "beta": 94.97, "gamma": 98.2}, "sites": [["N", "2i", 0.1369, 0.2596, 0.2061], ["H", "2i", 0.0342, 0.2132, 0.11], ["H", "2i", 0.0807, 0.37, 0.2808], ["H", "2i", 0.0839, 0.4875, 0.8789], ["H", "2i", 0.1853, 0.8587, 0.5559], ["H", "2i", 0.3366, 0.9765, 0.705], ["H", "2i", 0.3087, 0.1198, 0.9626], ["H", "2i", 0.4233, 0.5585, 0.3951], ["Co", "2i", 0.1072, 0.0125, 0.2982], ["C", "2i", 0.1679, 0.2884, 0.6094], ["C", "2i", 0.2433, 0.5403, 0.8616], ["C", "2i", 0.2871, 0.8117, 0.1014], ["C", "2i", 0.3151, 0.4483, 0.73], ["C", "2i", 0.3428, 0.3328, 0.1813], ["C", "2i", 0.3773, 0.6984, 0.9712], ["C", "2i", 0.4141, 0.2412, 0.0485], ["C", "2i", 0.478, 0.4874, 0.2918], ["O", "2i", 0.0233, 0.762, 0.3691], ["O", "2i", 0.0889, 0.8181, 0.0848], ["O", "2i", 0.1938, 0.8973, 0.6626], ["O", "2i", 0.24, 0.2141, 0.4913], ["O", "2i", 0.3967, 0.9081, 0.2245]], "relaxed_in": "r²SCAN+rVV10", "starting_structure": "a measured one from the Crystallography Open Database"}, "ground_state": {"method": "r²SCAN+rVV10", "program": "dft", "energy_above_hull_meV_per_atom": 143, "magnetic_order": "antiferromagnetic"}, "notes_on_the_results": {"notes": ["By Löwdin's projections, Co's d orbitals hold 7.27 electrons, and dxy + dx²−y² − (dxz + dyz)/2 − dz² is −0.33, with z along the axis of Vzz. These counts move charge from anions to cations, so they compare only between sites with like neighbours, and to about 0.03 electron. A positive imbalance makes Vzz more positive, but uneven p orbitals, which aren't counted, often outweigh it.", "Where the asymmetry is near 1, Vzz's sign and axis say little."]}, "run_times": {"this_property": ["r²SCAN+rVV10 single point with electric field gradients (44 atoms, 120 k-points, spin-polarised): 3.4 min on 16 vCPUs (AMD EPYC).", "r²SCAN+rVV10 single point (44 atoms, 120 k-points, spin-polarised): 4.0 min on 16 vCPUs (AMD EPYC).", "Together these used 2.0 vCPU-hours."]}}